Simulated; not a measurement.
{"formula": "BaMg(CO3)2", "space_group": "R-3c", "property": "effective masses", "method": {"name": "r²SCAN without spin–orbit coupling or phonons, as the bare bands' conductivity masses, averaged over each edge's carriers at 300 K", "program": "The DFT code and BoltzTraP2 26.3.1", "known_error": "In our tests against HSE06 with spin–orbit coupling, r²SCAN's mean masses were 8% off for the electrons of 12 semiconductors and 13% off for the holes of nine, which were mostly too light."}, "notes": ["A carrier's mass is the harmonic mean over directions.", "The distance to the next band is the least at one k-point, among the states within 0.1 eV of the edge.", "The remaining notes are on the crystal's structure and ground state.", "The gap in r²SCAN is typically 20 to 30% too narrow, by our tests."], "values": {"electron_mass_mₑ": 1.0, "electron_masses_by_direction_mₑ": {"in the ab plane": 1.2, "along c": 0.78}, "electron_density_of_states_mass_mₑ": 1.0, "effective_density_of_conduction_states_at_300_K_per_cm3": 2.7e+19, "conduction_bottom_at": "Γ", "distance_to_the_next_conduction_band_eV": 0.07, "hole_mass_mₑ": 2.7, "hole_masses_by_direction_mₑ": {"in the ab plane": 2.1, "along c": 6.5}, "hole_density_of_states_mass_mₑ": 2.9, "effective_density_of_valence_states_at_300_K_per_cm3": 1.2e+20, "valence_top_at": "Γ", "distance_to_the_next_valence_band_eV": 0.0}, "structure": {"cell": {"a": 5.025, "c": 33.489}, "sites": [["Ba", "6a", 0, 0, 0.25], ["Mg", "6b", 0, 0, 0], ["C", "12c", 0, 0, 0.1306], ["O", "36f", 0.0418, 0.4821, 0.2962]], "relaxed_in": "r²SCAN", "starting_structure": "a calculated one from the Materials Project"}, "ground_state": {"method": "r²SCAN", "program": "dft", "energy_above_hull_meV_per_atom": 1, "magnetic_order": "none"}, "notes_on_the_results": {"notes": ["The remaining notes are on the crystal's structure and ground state.", "The crystal's relaxation began in space group C2/c with 20 atoms in the primitive cell, and ended within 0.03 Å of the higher symmetry of space group R-3c."]}, "run_times": {"this_property": ["r²SCAN single point with band energies, 5 runs (20 atoms, 36 k-points): from 8 s (bands at 57 k-points) to 16 s (bands at 147 k-points) on 16 vCPUs (AMD EPYC), summing to 58 s.", "r²SCAN single point with band energies (20 atoms, 36 k-points, bands at 12 k-points): 9 s on 4 vCPUs (AMD EPYC).", "BoltzTraP2, band interpolation and Boltzmann transport (20 atoms, 8 bands, 447 irreducible k-points): 15 s on 4 vCPUs (Intel Xeon).", "Together these used 17 vCPU-minutes."]}}